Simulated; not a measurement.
{"formula": "LaNiIO6", "space_group": "P312", "property": "relaxed structure and formation energy", "method": {"name": "r²SCAN", "program": "dft", "known_error": "On oxides and halides in our tests, it missed measured formation enthalpies by 0.07 eV per atom and volumes by 1% on average. Its competing phases and elements may have used any of our builds. Put on one zero, their energies agreed within 0.13 meV per atom in nine of ten, but about one magnetic run in fifty ended in another state."}, "notes": ["A learned potential took the relaxation's first steps, and DFT finished it. No distortion of lower symmetry was looked for, except any that an order of spins or orbitals brings, so the crystal may be unstable against one.", "The values with spin–orbit coupling rest on a further run, with no atom moved and the spins started along c. All the others leave it out.", "The hull is built from a list of measured and predicted phases of these elements, in the same method. Most of those were relaxed by a learned potential and then loosely by DFT, which in a few left the potential's cell as it was.", "In our tests the cohesive energies of 22 transition metals missed by 0.4 eV per atom on average, and a compound carries its elements' errors in proportion.", "Our list of phases has no other structure of this formula, so none was compared.", "Its gap is called direct or indirect in the zone of the magnetic cell, which is 4 times as large as the crystal's primitive cell and folds its bands.", "r²SCAN can choose the wrong magnetic order, or give one to a crystal that really has none."], "caution": "Some of these results are doubtful; see the notes after them.", "structure": {"cell": {"a": 5.194, "c": 5.175}, "sites": [["La", "1a", 0, 0, 0], ["Ni", "1d", "1/3", "2/3", 0.5], ["I", "1f", "2/3", "1/3", 0.5], ["O", "6l", 0.3807, 0.024, 0.7078]], "relaxed_in": "r²SCAN", "before_relaxation": {"source": "a calculated one from the Alexandria database", "space_group": "P312", "cell": {"a": 5.252, "c": 5.181}, "sites": [["La", "1a", 0, 0, 0], ["Ni", "1d", "1/3", "2/3", 0.5], ["I", "1f", "2/3", "1/3", 0.5], ["O", "6l", 0.3798, 0.0251, 0.7102]]}}, "values": {"formation_energy_eV_per_atom": -1.603, "energy_above_hull_meV_per_atom": 0, "cohesive_energy_eV_per_atom": 4.59, "band_gap_eV": 2.38, "gap_is_direct": false, "least_direct_gap_eV": 2.43, "density_g_per_cm3": 5.77, "volume_Å3_per_atom": 13.43, "magnetic_order": "antiferromagnetic", "kind_of_order_is_decided_in_this_method": true, "net_moment_μB_per_formula_unit": 0.0, "formation_energy_with_spin_orbit_eV_per_atom": -1.593, "band_gap_with_spin_orbit_eV": 2.37, "dimensions_of_bonding": 3, "is_polar": false, "nearest_neighbours_Å": {"I–O": 1.89, "Ni–O": 2.05, "La–O": 2.44}, "neighbours": {"La": "6 O at 2.44 Å [LaO₆ octahedron, angles 86 to 98°]", "Ni": "6 O at 2.05 Å [NiO₆ octahedron, angles 77 to 95°]", "I": "6 O at 1.89 Å [IO₆ octahedron, angles 85 to 94°]", "O": "1 I at 1.89 Å, 1 Ni at 2.05 Å (I–O–Ni 99°) and 1 La at 2.44 Å"}, "shortest_distances_of_other_pairs_Å": {"La–Ni": 3.96}, "lowest_mixture_of_other_formulas": [{"formula": "La(IO3)3", "space_group": "Cc", "share_of_atoms": 0.361, "formation_energy_eV_per_atom": -1.065, "structure_is_from": "the Materials Project"}, {"formula": "La3IO8", "space_group": "Cmcm", "share_of_atoms": 0.333, "formation_energy_eV_per_atom": -2.619, "structure_is_by_analogy": true}, {"formula": "Ni2O3", "space_group": "R-3c", "share_of_atoms": 0.278, "formation_energy_eV_per_atom": -1.069, "structure_is_by_analogy": true}, {"formula": "O2", "space_group": "C2/m", "share_of_atoms": 0.028, "formation_energy_eV_per_atom": -0.028, "structure_is_from": "the Materials Project"}], "energy_above_that_mixture_meV_per_atom": -47}, "notes_on_the_results": {"notes": ["Through its 6 O, La shares corners with 6 Ni and 6 I. Through its 6 O, Ni shares edges with 3 I, and corners with 6 La. Through its 6 O, I shares edges with 3 Ni, and corners with 6 La.", "The formation energy is relative to double hcp La, ferromagnetic fcc Ni, solid I₂ and O₂ molecules.", "The relaxed crystal is itself among the listed phases, one from Alexandria.", "Without a U, the gap in r²SCAN of a compound with moments on an open d shell can be several times too narrow."]}, "run_times": {"relaxation_and_ground_state": ["The learned potential PET-OMat, first guess at the structure, which DFT may not use (9 atoms): 10 s on 4 vCPUs (AMD EPYC).", "r²SCAN single point, 11 runs: from 6 s (9 atoms, 4×4×4 k-mesh, light settings) to 1.7 min (36 atoms, 128 k-points, spin-polarised) on 4 vCPUs, summing to 5.2 min.", "r²SCAN relaxation (9 atoms, 96 k-points, spin-polarised, 5 steps): 26 s on 4 vCPUs (Intel Xeon Platinum 8488C).", "r²SCAN single point with band energies (36 atoms, 128 k-points, bands at 42 k-points, spin-polarised): 98 s on 16 vCPUs (AMD EPYC).", "r²SCAN single point with band energies, 2 runs (36 atoms, spin-polarised): 39 s (16 k-points, bands at 11 k-points) and 2.4 min (128 k-points, bands at 12 k-points) on 4 vCPUs.", "r²SCAN+SOC single point with band energies (36 atoms, 16 k-points, bands at 11 k-points): 4.9 min on 4 vCPUs (Intel Xeon Platinum 8488C).", "Together these used 81 vCPU-minutes."]}}